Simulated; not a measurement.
{"series": "The intrinsic stacking fault on (1 1 1) in zinc-blende crystals", "what_changes": "the crystal", "about": "These values are gathered from the members' own records, and the series may have further members that aren't given here. A pair of members is compared in the methods that have both. The methods disagree on it if two put it in opposite orders, each by more than any stated margin, and it's otherwise too close to tell if one is within that margin. Signs are counted likewise. A percentage is null where the mean size is within the margin. Agreement between methods doesn't show that they're right.", "quantities": [{"quantity": "the fault's energy, in mJ/m²", "methods_and_checks": ["r²SCAN relaxed a member in the DFT code, with plane waves and PAW, and any other functional is a single point on that structure, scaled to its own volume but for HSE06 and TASK. Against measured intrinsic, I2 and single Shockley faults in 20 semiconductors, the median error was 10% (6 mJ/m²) in r²SCAN, 11% in HSE06, 18% in PBEsol and 29% in LDA. r²SCAN missed by a factor of 1.7 to 4.6 in ZnO, where it was low, and in GaN, InN, BeO, ZnS and ZnSe, where it was high. Other stackings' energies weren't checked."], "members": [{"member": "BeSe", "r2SCAN": 38.7, "HSE06": 36.8, "PBEsol": 26.6, "LDA": 28.2}, {"member": "BeTe", "r2SCAN": 27.6, "HSE06": 27.4, "PBEsol": 16.1, "LDA": 16.8}, {"member": "BN", "r2SCAN": 208.0, "HSE06": 209.0, "PBEsol": 178.0, "LDA": 191.0}, {"member": "BP", "r2SCAN": 75.8, "HSE06": 75.7, "PBEsol": 41.0, "LDA": 43.3}, {"member": "BAs", "r2SCAN": 58.8, "HSE06": 54.0, "PBEsol": 30.5, "LDA": 30.4}, {"member": "AlN", "r2SCAN": -165.0, "HSE06": -181.0, "PBEsol": -151.0, "LDA": -155.0}, {"member": "AlP", "r2SCAN": 22.4, "HSE06": 18.8, "PBEsol": 11.4, "LDA": 13.4}, {"member": "AlAs", "r2SCAN": 27.1, "HSE06": 23.5, "PBEsol": 18.4, "LDA": 19.7}, {"member": "AlSb", "r2SCAN": 29.4, "HSE06": 27.4, "PBEsol": 22.2, "LDA": 23.5}, {"member": "SiC", "r2SCAN": 17.1, "HSE06": 7.5, "PBEsol": -1.9, "LDA": 0.0}, {"member": "ZnS", "r2SCAN": 12.4, "HSE06": 5.6, "PBEsol": 12.8, "LDA": 16.3}, {"member": "ZnSe", "r2SCAN": 19.0, "HSE06": 13.2, "PBEsol": 19.6, "LDA": 23.0}, {"member": "ZnTe", "r2SCAN": 22.8, "HSE06": 17.9, "PBEsol": 22.0, "LDA": 24.3}, {"member": "GaN", "r2SCAN": -52.0, "HSE06": -69.2, "PBEsol": -44.5, "LDA": -42.8}, {"member": "GaP", "r2SCAN": 47.0, "HSE06": 39.1, "PBEsol": 38.5, "LDA": 41.2}, {"member": "GaAs", "r2SCAN": 53.2, "HSE06": 45.5, "PBEsol": 48.9, "LDA": 51.8}, {"member": "GaSb", "r2SCAN": 48.8, "HSE06": 43.8, "PBEsol": 45.9, "LDA": 48.0}, {"member": "CdS", "r2SCAN": -11.5, "HSE06": -11.3, "PBEsol": -6.9, "LDA": -4.4}, {"member": "CdSe", "r2SCAN": -1.1, "HSE06": -1.0, "PBEsol": 3.3, "LDA": 6.1}, {"member": "CdTe", "r2SCAN": 9.3, "HSE06": 9.2, "PBEsol": 11.8, "LDA": 14.4}, {"member": "InP", "r2SCAN": 20.2, "HSE06": 17.3, "PBEsol": 19.9, "LDA": 23.1}, {"member": "InAs", "note": "In HSE06 the DFT code warned of gap_may_close. That is a numerical caution on a cell with little or no gap, and not a finding.", "r2SCAN": 29.8, "HSE06": 26.8, "PBEsol": 32.0, "LDA": 35.5}, {"member": "InSb", "note": "In HSE06 the DFT code warned of gap_may_close. That is a numerical caution on a cell with little or no gap, and not a finding.", "r2SCAN": 33.8, "HSE06": 31.6, "PBEsol": 34.6, "LDA": 37.4}], "agreement": {"margin": 2.0, "all methods": {"on_each_member's_sign": {"agree": 21, "disagree": 0, "too_close_to_tell": 2}, "on_each_pair's_order": {"agree": 214, "disagree": 23, "too_close_to_tell": 16}}, "HSE06 against r2SCAN": {"on_each_member's_sign": {"agree": 22, "disagree": 0, "too_close_to_tell": 1}, "on_each_pair's_order": {"agree": 239, "disagree": 1, "too_close_to_tell": 13}, "mean_difference": -4.52, "mean_absolute_difference_as_percent_of_the_mean_size": 10.3, "mean_absolute_difference_in_changes_between_members_as_percent_of_their_mean_size": 9.1}, "PBEsol against r2SCAN": {"on_each_member's_sign": {"agree": 21, "disagree": 0, "too_close_to_tell": 2}, "on_each_pair's_order": {"agree": 222, "disagree": 17, "too_close_to_tell": 14}, "mean_difference": -6.19, "mean_absolute_difference_as_percent_of_the_mean_size": 21.0, "mean_absolute_difference_in_changes_between_members_as_percent_of_their_mean_size": 24.1}, "LDA against r2SCAN": {"on_each_member's_sign": {"agree": 21, "disagree": 0, "too_close_to_tell": 2}, "on_each_pair's_order": {"agree": 216, "disagree": 21, "too_close_to_tell": 16}, "mean_difference": -3.76, "mean_absolute_difference_as_percent_of_the_mean_size": 20.1, "mean_absolute_difference_in_changes_between_members_as_percent_of_their_mean_size": 22.7}}}, {"quantity": "the narrowing of the gap in the repeated cell, in eV", "methods_and_checks": ["Repeating the fault confines an edge that it doesn't bind, which lessens a narrowing or makes it negative. A lone fault has no such part. r²SCAN relaxed a member in the DFT code, with plane waves and PAW, and any other functional is a single point on that structure, scaled to its own volume but for HSE06 and TASK. Against 12 measured falls of an exciton's energy at stacking faults, HSE06's narrowing had a median error of 23% (0.03 eV). It was within 15% for six of seven faults in 4H-SiC and 78% too large for the (4,1) fault, and 31 to 52% too small in GaN, ZnO and GaAs. Other boundaries' levels weren't checked. Cells half as long again moved five narrowings by 0.02 eV (14%) on average, and more than doubled 3C-SiC's, which is polar."], "members": [{"member": "BeSe", "HSE06": -0.015, "r2SCAN": -0.016, "TASK": -0.019}, {"member": "BeTe", "HSE06": -0.014, "r2SCAN": -0.015, "TASK": -0.018}, {"member": "BN", "HSE06": 0.0, "r2SCAN": -0.001, "TASK": 0.0}, {"member": "BP", "HSE06": 0.025, "r2SCAN": 0.022, "TASK": 0.021}, {"member": "BAs", "HSE06": 0.016, "r2SCAN": 0.016, "TASK": 0.015}, {"member": "AlN", "HSE06": 0.163, "r2SCAN": 0.169, "TASK": 0.202}, {"member": "AlP", "HSE06": -0.012, "r2SCAN": -0.015, "TASK": -0.018}, {"member": "AlAs", "HSE06": -0.006, "r2SCAN": -0.009, "TASK": -0.015}, {"member": "AlSb", "HSE06": 0.03, "r2SCAN": 0.031, "TASK": 0.009}, {"member": "SiC", "HSE06": 0.036, "r2SCAN": 0.034, "TASK": 0.043}, {"member": "ZnS", "HSE06": -0.006, "r2SCAN": -0.007, "TASK": -0.009}, {"member": "ZnSe", "HSE06": -0.003, "r2SCAN": -0.004, "TASK": -0.006}, {"member": "ZnTe", "HSE06": 0.0, "r2SCAN": 0.0, "TASK": -0.001}, {"member": "GaN", "HSE06": 0.017, "r2SCAN": 0.014, "TASK": 0.021}, {"member": "GaP", "HSE06": 0.026, "r2SCAN": 0.039, "TASK": 0.029}, {"member": "GaAs", "HSE06": 0.011, "r2SCAN": 0.012, "TASK": 0.01}, {"member": "GaSb", "HSE06": 0.005, "r2SCAN": 0.013, "TASK": 0.01}, {"member": "CdS", "HSE06": -0.003, "r2SCAN": -0.003, "TASK": -0.003}, {"member": "CdSe", "HSE06": -0.005, "r2SCAN": -0.004, "TASK": -0.004}, {"member": "CdTe", "HSE06": -0.004, "r2SCAN": -0.004, "TASK": -0.005}, {"member": "InP", "HSE06": -0.004, "r2SCAN": -0.004, "TASK": -0.006}, {"member": "InAs", "note": "In HSE06 the DFT code warned of gap_may_close. That is a numerical caution on a cell with little or no gap, and not a finding.", "HSE06": -0.011, "r2SCAN": -0.003, "TASK": -0.005}, {"member": "InSb", "note": "In HSE06 the DFT code warned of gap_may_close. That is a numerical caution on a cell with little or no gap, and not a finding.", "HSE06": -0.006, "TASK": 0.0}], "agreement": {"margin": 0.01, "all methods": {"on_each_member's_sign": {"agree": 9, "disagree": 0, "too_close_to_tell": 14}, "on_each_pair's_order": {"agree": 140, "disagree": 1, "too_close_to_tell": 112}}, "TASK against HSE06": {"on_each_member's_sign": {"agree": 9, "disagree": 0, "too_close_to_tell": 14}, "on_each_pair's_order": {"agree": 143, "disagree": 1, "too_close_to_tell": 109}, "mean_difference": 0.000478, "mean_absolute_difference_as_percent_of_the_mean_size": 31.3, "mean_absolute_difference_in_changes_between_members_as_percent_of_their_mean_size": 31.7}, "r2SCAN against HSE06": {"on_each_member's_sign": {"agree": 11, "disagree": 0, "too_close_to_tell": 11}, "on_each_pair's_order": {"agree": 141, "disagree": 0, "too_close_to_tell": 90}, "mean_difference": 0.000864, "mean_absolute_difference_as_percent_of_the_mean_size": 13.8, "mean_absolute_difference_in_changes_between_members_as_percent_of_their_mean_size": 13.8}}}]}